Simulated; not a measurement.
{"formula": "K2ScNpS4", "space_group": "P2/m", "property": "magnetic ground state among collinear orders", "method": {"name": "r²SCAN+rVV10", "program": "dft", "known_error": "On compounds of Ce, Yb and the actinides in our tests, it told rightly whether a magnet has a net moment or is an antiferromagnet in 29 of 41, and gave moments to 30 of 43 that have no magnetic order."}, "notes": ["The moments are spins alone, and a site's is that within a sphere whose radius is about 0.4 of its atom's shortest bond.", "The values with spin–orbit coupling rest on a further run, with no atom moved and the spins started along c. All the others leave it out. A small change in an actinide's spin doesn't show that the coupling matters little.", "A partly filled 5f shell has several states in r²SCAN, and a calculation can end in one that is up to 0.1 eV per atom above the lowest, with another gap and another ranking of the magnetic orders.", "The moments on neptunium are the spins alone, without the orbital moment, which opposes the spin and is usually as large or larger. The real moments on neptunium, and their order, may be quite different, or they may vanish.", "r²SCAN puts the filled 5f levels of neptunium too high and the empty ones too low, so the real gap may be much wider than r²SCAN's.", "With spin–orbit coupling a gap in r²SCAN+rVV10 is usually too narrow, so it needn't be nearer the real one than the gap without."], "caution": "Some of these results are doubtful; see the notes after them.", "values": {"magnetic_order": "ferromagnetic", "kind_of_order_is_decided_in_this_method": false, "net_moment_μB_per_formula_unit": 4.0, "magnetisation_T": 0.23, "site_moments_μB": {"Sc": 0.05, "Np": 3.58}, "with_spin_orbit": {"sizes_of_spin_moments_μB": {"Np": 3.42}, "net_spin_moment_μB_per_formula_unit": 3.87}, "without_it_on_the_same_k_points": {"sizes_of_spin_moments_μB": {"Np": 3.58}, "net_spin_moment_μB_per_formula_unit": 4.0}, "list_of_orders": [{"order": "parallel spins", "energy_meV_per_magnetic_atom": 0}, {"order": "spins opposed in none of the Np–Np pairs at 3.98 Å, none at 6.90 Å and all at 7.59 Å", "energy_meV_per_magnetic_atom": 0.4}, {"order": "spins opposed in none of the Np–Np pairs at 3.98 Å, all at 6.90 Å and none at 7.59 Å", "energy_meV_per_magnetic_atom": 0.8}, {"order": "spins opposed in none of the Np–Np pairs at 3.98 Å, all at 6.90 Å and all at 7.59 Å", "energy_meV_per_magnetic_atom": 1.6}, {"order": "spins opposed in all of the Np–Np pairs at 3.98 Å, none at 6.90 Å and all at 7.59 Å", "energy_meV_per_magnetic_atom": 6.2}]}, "structure": {"cell": {"a": 6.904, "b": 3.98, "c": 7.591, "beta": 107.53}, "sites": [["K", "1a", 0, 0, 0], ["K", "1e", 0.5, 0.5, 0], ["Sc", "1f", 0, 0.5, 0.5], ["Np", "1g", 0.5, 0, 0.5], ["S", "2m", 0.2172, 0, 0.6969], ["S", "2n", 0.2479, 0.5, 0.2965]], "relaxed_in": "r²SCAN+rVV10", "starting_structure": "a calculated one from the Alexandria database"}, "ground_state": {"method": "r²SCAN+rVV10", "program": "dft", "energy_above_hull_meV_per_atom": 22}, "notes_on_the_results": {"notes": ["By their coarse meshes of k-points, the list's energies can be several meV off.", "The magnetic order is undecided, since the lowest states are too close to rank with confidence. One of them has opposed spins and no net moment, and the values are for another.", "This is the lowest state found from nine collinear starts. The list's distances and energies, per Np, are from rougher runs with fewer k-points, on the structure relaxed from parallel spins. With the full k-points, and relaxed only where that promised a gain, the best other state lies within 0.1 meV per Np of it. The gap depends on the order: in r²SCAN+rVV10 and on the same k-points, another state, with opposed spins and no net moment, has a gap that is 0.12 eV wider. The list leaves out further states, from +2.1 up.", "A run with spin–orbit coupling can settle in several states, so it was started both afresh and from the saved density of a run without the coupling. The start from the density gives the values with the coupling, since it ended 158 meV per Np atom below the fresh start, which had no gap, or one under 0.05 eV. These starts can't rule out a still lower state. Each run that read the density was on the DFT code, and its time includes a repeat of the run that saved it."]}}